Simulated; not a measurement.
{"formula": "LaEuGa3O7", "space_group": "Cmm2", "property": "orbital make-up of the electronic states", "method": {"name": "r²SCAN, with Löwdin's projections of the states", "program": "our DFT code", "known_error": "In our tests on 61 crystals, our DFT code and VASP agreed within 0.05 eV on a centre and 1 point on a share nine times in ten, but another choice of orbitals often changes a share by 10 to 60% of itself, and typically moves a centre by 0.1 eV, or by 0.3 for an early metal's d and 0.7 for a metal's p."}, "notes": ["Our DFT code projects the states on free atoms' orbitals, made orthogonal by Löwdin's method, and our own script averages over energy, so counts and shares are approximate.", "A shell's centre is the mean energy of the middle 80% of its filled states, over all its element's atoms, and its marks are the means around their 10% and 90% points. Its count includes its share of the bonds, so a formally empty shell has one too.", "What a shell has below the lowest energy that is counted, as in the 2s bands of N, O and F, is left out, so its count can be short.", "Energies are from the Fermi level, and states are counted down to −12 eV, or −17 for Ga 4s. A shell may have gaps between its marks, so its centre is a mean and needn't be a level. Weight in a distant band can pull a mark far out, and the centre too.", "Densities of states are of both spins, and are converged to about 5%, except beside narrow peaks and in dips. Those at the Fermi level are averaged over about 0.1 eV, so beside a steep edge they take in its tail.", "The rest of the states lies in shells that aren't named, such as most elements' outer s, or in no orbital, as between the atoms. Most metals' empty p shells aren't projected on, so their neighbours' counts and shares take in part of that weight.", "The d shells of La and Eu are wide enough to take in part of the neighbours' states, so their weight in the filled states and at the Fermi level can be too high.", "The f shell of La is empty in the free atom, so its count is mixed in from other states, and its weight in the filled states and at the Fermi level depends much on the projection.", "These states are calculated without spin–orbit coupling, which would split Eu 4f.", "The remaining notes are on the crystal's structure and ground state.", "r²SCAN can make the volume of a compound of divalent Eu 5% too small.", "r²SCAN can choose the wrong magnetic order in a metal."], "caution": "The crystal's structure or ground state is in some doubt; see the notes after the results.", "structure": {"cell": {"a": 11.323, "b": 11.403, "c": 5.324}, "sites": [["La", "4e", 0, 0.1638, 0], ["Eu", "4d", 0.3387, 0, 0.017], ["Ga", "4c", 0.25, 0.25, 0.5053], ["Ga", "4d", 0.1447, 0, 0.4741], ["Ga", "4e", 0, 0.3568, 0.541], ["O", "2a", 0, 0, 0.3112], ["O", "2b", 0, 0.5, 0.6934], ["O", "4d", 0.133, 0, 0.813], ["O", "4e", 0, 0.3543, 0.2025], ["O", "8f", 0.1242, 0.2844, 0.7117], ["O", "8f", 0.2087, 0.1264, 0.302]], "relaxed_in": "r²SCAN", "starting_structure": "a guess, made by putting other elements into another crystal's structure, and relaxing or resizing it with learned potentials"}, "values": {"filled_shells": {"La 5d": {"electrons_per_atom": 1.0, "centre_eV": -6.33, "lower_mark_eV": -8.3, "upper_mark_eV": -5.1}, "La 4f": {"electrons_per_atom": 0.2, "centre_eV": -5.54, "lower_mark_eV": -7.7, "upper_mark_eV": -4.3}, "Eu 5d": {"electrons_per_atom": 0.8, "centre_eV": -6.07, "lower_mark_eV": -8.3, "upper_mark_eV": -4.8}, "Eu 4f": {"electrons_per_atom": 6.9, "centre_eV": -0.15, "lower_mark_eV": -0.2, "upper_mark_eV": 0.0}, "Ga 4s": {"electrons_per_atom": 0.5, "centre_eV": -9.16, "lower_mark_eV": -10.6, "upper_mark_eV": -7.5}, "Ga 4p": {"electrons_per_atom": 0.8, "centre_eV": -7.03, "lower_mark_eV": -8.4, "upper_mark_eV": -5.7}, "O 2p": {"electrons_per_atom": 4.9, "centre_eV": -5.97, "lower_mark_eV": -8.4, "upper_mark_eV": -4.7}}, "states_at_the_fermi_level_per_eV_per_atom": null, "mean_states_per_eV_per_atom_in_ranges_from_the_fermi_level": {"−1.5 to 0 eV": 0.39, "−0.3 to 0 eV": 1.94, "0 to 0.3 eV": 0.04, "0 to 1.5 eV": 0.77}, "shares_at_the_fermi_level_percent": {"Eu 4f": 96, "O 2p": 1, "the rest": 2}, "states_at_the_fermi_level_per_eV_per_atom_of_its_element": null}, "ground_state": {"method": "r²SCAN", "program": "our DFT code", "energy_above_hull_meV_per_atom": 16, "magnetic_order": "ferromagnetic", "kind_of_order_is_decided_in_this_method": false}, "notes_on_the_results": {"notes": ["No value is given for the states at the Fermi level, since the states vary too steeply with energy there for an average to describe them.", "Within 1.5 eV of the Fermi level the density of states, per eV and atom and averaged over about 0.1 eV, is highest (3.37) at +1.40 eV. Unaveraged, it is under 0.002, as in a gap or a very light band, from about −4.34 to −0.39 eV.", "The remaining notes are on the crystal's structure and ground state.", "Going by its formulas, the lowest mixture of competing phases holds more trivalent Eu than the crystal does. r²SCAN binds that ion too weakly, and so puts the crystal too low against that mixture.", "The magnetic order is undecided, since the lowest states are too close to rank with confidence.", "r²SCAN puts europium's filled 4f states too high, which often closes a gap, and then makes its magnetic order unreliable. In that functional the crystal's electrons nearly fill whole bands, so the real one may well be a semiconductor."]}, "run_times": {"this_property": ["Our DFT code, r²SCAN single point with density of states (24 atoms, 175 k-points, 832-point k-mesh for the density of states, spin-polarised): 9.0 min on 16 vCPUs (Intel Xeon)."]}}